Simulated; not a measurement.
{"formula": "Ir4Ge5", "space_group": "P-4c2", "property": "band gap under pressure", "method": {"name": "r²SCAN, from cells of slightly less and more volume with the shape and atoms relaxed, at 0 K", "program": "dft", "known_error": "In our tests of r²SCAN on nine mostly stiff crystals without moments, the gap's dE/d ln V was on average 1.0 eV from the measured one and its dE/dP 7 meV per GPa, though a soft crystal's error per GPa can be many times that."}, "notes": ["The slopes leave out spin–orbit coupling, which can change them.", "The remaining notes are on the crystal's structure and ground state.", "In an intermetallic compound, boride, carbide or silicide of a transition metal, the gap in r²SCAN can be too wide as well as too narrow."], "caution": "Some of these results are doubtful; see the notes after them.", "values": {"gap_slope_with_pressure_meV_per_GPa": 2.5, "gap_slope_with_log_volume_eV": -0.48, "least_direct_gap_slope_with_log_volume_eV": -0.12, "hydrostatic_bulk_modulus_GPa": 192}, "structure": {"cell": {"a": 5.643, "c": 18.365}, "sites": [["Ir", "2a", 0, 0, 0.25], ["Ir", "2c", 0, 0, 0], ["Ir", "4h", 0.5, 0.5, 0.1361], ["Ir", "4i", 0, 0.5, 0.0557], ["Ir", "4i", 0, 0.5, 0.3237], ["Ge", "4e", 0.3222, 0.3222, 0.25], ["Ge", "8j", 0.1465, 0.2252, 0.6448], ["Ge", "8j", 0.1961, 0.341, 0.4445]], "relaxed_in": "r²SCAN", "starting_structure": "a calculated one from the Materials Project"}, "ground_state": {"method": "r²SCAN", "program": "dft", "energy_above_hull_meV_per_atom": 0, "band_gap_eV": 0.22, "band_gap_with_spin_orbit_eV": 0.2, "magnetic_order": "none"}, "notes_on_the_results": {"notes": ["With 1% less and more volume (steps of 0.01 in ln V), and the shape and atoms relaxed, the pressure changes by +1.97 and −1.87 GPa, which is a bulk modulus of 192 GPa. Each 1% of volume changes a by 0.36% and c by 0.28%.", "The r²SCAN gap changes by +5 meV when squeezed and by −5 meV when stretched, so dE/d ln V is −0.48 eV and dE/dP is 2.5 meV per GPa.", "The least direct gap changes by +1 meV when squeezed and by −1 meV when stretched, so its dE/d ln V is −0.12 eV and its dE/dP is 0.6 meV per GPa.", "Its elastic constants didn't settle whether the structure is mechanically stable, and these results are for it with its symmetry kept.", "A slope of under 1 eV in the volume is within the method's error, so even its sign is unsure.", "The remaining notes are on the crystal's structure and ground state.", "Learned potentials relaxed some other structures of this formula and put them higher, and DFT didn't calculate them, so one may still be lower.", "The ground state's band edges weren't searched for again with spin–orbit coupling, so its gap with that may be too wide."]}, "run_times": {"this_property": ["r²SCAN relaxation in a fixed cell, 5 runs (36 atoms, 64 k-points): from 42 s (1 step) to 1.9 min (5 steps) on 16 vCPUs (AMD EPYC), summing to 6.3 min.", "r²SCAN single point with band energies, 3 runs (36 atoms, 36 k-points, bands at 43 k-points): 52 to 67 s each on 16 vCPUs (AMD EPYC), summing to 2.9 min.", "Together these used 2.5 vCPU-hours."]}}